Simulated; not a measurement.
{"material": "amorphous Si₆₉Mg₃₁ oxynitride with 64% N", "nominal_atomic_percent": {"Mg": 13.59, "N": 35.93, "O": 20.21, "Si": 30.26}, "how_its_cells_were_made": "The learned potential PET-MAD-S 1.6 cooled 6 melts of about 100 atoms (starting temperature 3500 to 4000 K) at 78 to 89 K/ps, with its pressure corrected to DFT's, to 45% of their starting temperature, and then to 300 K in a few ps. VASP, in r²SCAN+rVV10 without spin, then relaxed each glass's atoms and volume at 0 K. Springs kept the hot anions from pairing. So fast a quench leaves more disorder than a real glass has, and the composition may really crystallise or unmix.", "cell": "Number 5 of 6. One cell's values scatter about the glass's.", "atoms_in_the_cell": {"Mg": 13, "N": 36, "O": 21, "Si": 31}, "structure": {"method": "A learned potential's quench, last relaxed in r²SCAN+rVV10 by our DFT code.", "cubic_cell_side_angstrom": 10.624, "positions_angstrom": {"Mg": [[7.57, 8.88, 4.37], [10.53, 7.18, 7.23], [3.47, 2.35, 6.72], [0.84, 4.96, 4.7], [10.35, 4.68, 2.22], [3.36, 6.67, 10.12], [3.25, 9.81, 10.24], [1.31, 1.32, 9.29], [5.71, 1.2, 8.67], [3.82, 10.44, 5.51], [6.35, 9.51, 1.18], [6.46, 0.79, 5.77], [1.81, 8.22, 5.0]], "N": [[0.11, 8.73, 0.59], [3.35, 4.41, 6.56], [10.55, 2.18, 0.11], [5.49, 2.43, 10.36], [6.17, 4.96, 6.91], [9.62, 5.9, 3.79], [2.9, 9.0, 6.66], [4.18, 9.43, 1.59], [5.22, 0.41, 3.93], [5.55, 8.13, 3.58], [2.64, 7.52, 3.28], [7.12, 6.22, 2.48], [6.51, 9.96, 9.48], [1.39, 2.12, 2.53], [4.36, 8.28, 9.13], [7.92, 4.02, 4.93], [9.37, 3.37, 8.45], [9.4, 5.62, 6.69], [10.47, 0.23, 2.32], [5.1, 5.34, 4.33], [4.84, 7.02, 6.53], [9.69, 1.04, 6.98], [1.81, 1.09, 7.0], [1.73, 4.85, 2.75], [0.28, 3.39, 6.0], [0.15, 7.24, 9.2], [4.25, 6.56, 1.51], [0.22, 9.15, 6.48], [2.59, 10.46, 3.79], [8.81, 8.49, 2.72], [1.44, 9.86, 9.03], [7.09, 2.23, 7.13], [6.36, 3.11, 2.61], [9.41, 2.98, 2.59], [7.36, 6.84, 5.28], [9.25, 9.55, 8.64]], "O": [[6.39, 7.63, 0.21], [3.68, 3.22, 3.48], [1.75, 6.5, 0.69], [0.33, 0.95, 4.74], [7.61, 1.49, 4.11], [6.79, 0.64, 1.67], [1.02, 4.75, 8.13], [1.46, 6.35, 6.02], [6.91, 7.48, 8.18], [7.97, 9.82, 6.06], [8.56, 10.06, 0.57], [3.18, 1.2, 9.91], [8.28, 1.35, 9.33], [3.99, 1.36, 1.78], [3.12, 3.48, 0.84], [9.73, 6.26, 1.19], [6.01, 4.94, 0.37], [5.51, 2.96, 5.24], [2.83, 6.55, 8.2], [8.03, 3.42, 0.3], [4.77, 0.85, 6.92]], "Si": [[4.15, 8.04, 2.61], [9.38, 9.97, 6.91], [10.46, 1.88, 1.79], [6.35, 1.26, 3.02], [6.45, 3.4, 0.69], [3.97, 2.14, 0.35], [5.16, 3.73, 3.8], [9.68, 9.52, 1.67], [5.96, 6.33, 1.18], [3.94, 0.07, 2.76], [0.43, 1.72, 6.15], [8.15, 10.29, 9.67], [6.04, 8.34, 9.3], [2.49, 3.36, 2.38], [0.08, 8.94, 9.46], [10.27, 4.29, 7.3], [6.52, 6.65, 6.84], [1.6, 9.95, 7.3], [8.67, 5.6, 5.18], [2.55, 6.25, 2.2], [4.66, 5.34, 6.06], [0.23, 7.07, 0.23], [2.17, 5.42, 7.2], [8.81, 6.82, 2.57], [6.19, 6.62, 3.94], [1.17, 0.64, 3.41], [6.78, 3.57, 6.17], [3.75, 7.85, 7.56], [9.17, 2.74, 10.03], [8.12, 2.99, 3.59], [8.6, 2.03, 7.74]]}}, "density": {"method": "The volume that VASP's r²SCAN+rVV10 gave after the learned potential's quench.", "known_error": "It was 4% from the measured density (root mean square) in 45 oxide glasses and dense films.", "g_per_cm3": 2.81}, "thermal_conductivity": {"method": "Calculated by the harmonic theory of Allen and Feldman, in r²SCAN+rVV10 without spin, by our plane-wave PAW DFT code. That relaxed the cell's atoms again at its volume, to 0.003 eV/Å, and found its force constants by perturbation theory, at 500 eV and Γ. They were interpolated to 4×4×4 wavevectors, with the long-ranged forces of the Born charges. A mode's diffusivity sums its couplings to the others by the heat flux, and we gave that sum's delta function a Gaussian's standard deviation of 1.6 meV, which is four spacings of the lower half of the modes. The modes have Bose–Einstein statistics, and the structure is frozen at every temperature. Anharmonicity, the long free paths of sound waves, any electrons' heat and a film's interfaces are left out.", "known_error": "It usually reads low, and it failed its check on films. For about 55 bulk oxide glasses at room temperature, it gave a median 0.8 of the measured value, and 0.65 to 1.1 for eight in ten. About a quarter of those were measured as diffusivities, which we multiplied by our own heat capacities. For 19 oxide and nitride films the median was 0.8 too, but that range was 0.5 to 1.6, and it predicted the changes between one laboratory's films no better than assuming none. In–Zn and In–Ga–Zn oxides read 0.45 to 0.75, and no oxide of Hf or Zr could be checked. Other temperatures are nearly unchecked, and the cold values can be much lower still, as Si₃N₄'s was at 100 K.", "at_300_k_w_per_m_k": 1.16, "along_x_y_and_z_at_300_k_w_per_m_k": [1.15, 1.17, 1.15], "by_temperature_w_per_m_k": {"100 K": 0.477, "150 K": 0.735, "200 K": 0.922, "250 K": 1.06, "300 K": 1.16, "400 K": 1.29, "500 K": 1.37, "600 K": 1.42}}, "dielectric_response": {"method": "Perturbation theory in r²SCAN+rVV10 by our DFT code, on a shifted 2×2×2 mesh, with the ions' part from the harmonic modes at Γ. One soft mode can dominate that part in a cell.", "known_error": "These weren't themselves checked against measurements. In 356 oxide cells both constants were a median 2% above those of a method in VASP, whose static constant erred by about 25% against measured oxides. That one was 1.6 to 1.8 times too high for five of nine films with much La or Zr, and only 0.4 to 0.6 of the four highest measured constants, those of Nb₂O₅, SrTa₂O₆, LaLuO₃ and a bismuth borate.", "electronic_dielectric_constant": 3.38, "static_dielectric_constant": 8.66, "mean_born_charges_e": {"Mg": 2.09, "N": -2.26, "O": -1.95, "Si": 3.07}}, "run_times": ["r²SCAN+rVV10 relaxation, perturbation theory with a field and Allen–Feldman sums in our DFT code (101 atoms): 471 s on 16 vCPUs (AMD EPYC)."]}